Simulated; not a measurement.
{"formula": "RbTlF2", "space_group": "Pmc2_1", "property": "orbital make-up of the electronic states", "method": {"name": "r²SCAN, with Löwdin's projections of the states", "program": "our DFT code", "known_error": "In our tests on 61 crystals, our DFT code and VASP agreed within 0.05 eV on a centre and 1 point on a share nine times in ten, but another choice of orbitals often changes a share by 10 to 60% of itself, and typically moves a centre by 0.1 eV, or by 0.3 for an early metal's d and 0.7 for a metal's p."}, "notes": ["Our DFT code projects the states on free atoms' orbitals, made orthogonal by Löwdin's method, and our own script averages over energy, so counts and shares are approximate.", "A shell's centre is the mean energy of the middle 80% of its filled states, over all its element's atoms, and its marks are the means around their 10% and 90% points. Its count includes its share of the bonds, so a formally empty shell has one too.", "What a shell has below the lowest energy that is counted, as in the 2s bands of N, O and F, is left out, so its count can be short.", "Energies are from the valence-band top, and states are counted down to −12 eV, or −17 for Rb 4p and Tl 6s. A shell may have gaps between its marks, so its centre is a mean and needn't be a level. Weight in a distant band can pull a mark far out, and the centre too.", "The shares of the highest filled and the lowest empty state are means over any states that are degenerate with them. Those within 0.3 eV can differ, since a flatter band nearby can outweigh that state.", "The rest of the states lies in shells that aren't named, such as most elements' outer s, or in no orbital, as between the atoms. Most metals' empty p shells aren't projected on, so their neighbours' counts and shares take in part of that weight.", "These states are calculated without spin–orbit coupling, which would split Rb 4p and Tl 6p.", "The remaining notes are on the crystal's structure and ground state.", "Without spin–orbit coupling, the gap in r²SCAN of a halide of Tl or Pb is typically about 10% too narrow.", "With spin–orbit coupling a gap in r²SCAN is usually too narrow, so it needn't be nearer the real one than the gap without."], "structure": {"cell": {"a": 3.913, "b": 3.917, "c": 11.524}, "sites": [["Rb", "2a", 0, 0.0027, 0], ["Tl", "2b", 0.5, 0.4978, 0.2458], ["F", "2a", 0, 0.0274, 0.7578], ["F", "2b", 0.5, 0.4971, 0.4557]], "relaxed_in": "r²SCAN", "starting_structure": "a calculated one from the Alexandria database"}, "values": {"filled_shells": {"Rb 4p": {"electrons_per_atom": 5.9, "centre_eV": -9.32, "lower_mark_eV": -9.6, "upper_mark_eV": -9.1}, "Tl 6s": {"electrons_per_atom": 1.8, "centre_eV": -3.04, "lower_mark_eV": -4.9, "upper_mark_eV": -0.5}, "Tl 6p": {"electrons_per_atom": 0.6, "centre_eV": -2.92, "lower_mark_eV": -6.7, "upper_mark_eV": -0.9}, "F 2p": {"electrons_per_atom": 5.7, "centre_eV": -2.61, "lower_mark_eV": -3.7, "upper_mark_eV": -1.8}}, "shares_within_0.3_eV_of_the_valence_band_top_percent": {"F 2p": 51, "Tl 6s": 43, "Tl 6p": 5, "the rest": 1}, "shares_within_0.3_eV_of_the_conduction_band_bottom_percent": {"Tl 6p": 80, "F 2p": 4, "Tl 6s": 1, "the rest": 14}, "shares_of_the_highest_filled_state_percent": {"F 2p": 52, "Tl 6s": 43, "Tl 6p": 4, "the rest": 1}, "shares_of_the_lowest_empty_state_percent": {"Tl 6p": 79, "F 2p": 5, "the rest": 16}}, "ground_state": {"method": "r²SCAN", "program": "our DFT code", "energy_above_hull_meV_per_atom": 17, "magnetic_order": "none"}, "notes_on_the_results": {"notes": ["The highest energy at which Rb 4p holds most of the states is −9.06 eV, and the next band begins 3.85 eV above that."]}, "run_times": {"this_property": ["Our DFT code, r²SCAN single point with density of states (8 atoms, 147 k-points, 980-point k-mesh for the density of states): 23 s on 16 vCPUs (Intel Xeon)."]}}